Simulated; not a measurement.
{"formula": "Nb5Se4", "space_group": "I4/m", "property": "core-level shift in X-ray photoemission", "of": {"line": "Nb 3d", "reference": "niobium, in space group 229"}, "method": {"name": "r²SCAN without spin–orbit coupling, with a core electron lifted to the Fermi level on one atom in a supercell of 27 atoms, and the valence electrons relaxed (ΔSCF). Our own script subtracts the reference crystal's result", "program": "VASP 6.6.1", "known_error": "In our tests on 43 lines of metals it missed the measured shifts by 0.3 eV on average, and Pd's and Pt's in intermetallics were about 0.6 too high."}, "notes": ["The sites of Nb are numbered as the structure lists them, and a value without a site is the mean over its atoms.", "A positive shift is a higher binding energy than the reference's. The initial-state part is from the level's depth in the ground state, and the screening part is positive where the hole is screened less well than in the reference. Satellites, vibrations and surfaces are left out.", "The level's depth is from the crystal's own cell, and the screening part from two runs of the supercell with the same settings, with the hole and without. There the hole's atom is a species of its own, and the others may have softer PAW files.", "The reference was calculated at its measured structure."], "values": {"binding_energy_from_the_fermi_level_eV": 203.46, "binding_energy_shift_eV": 1.16, "initial_state_part_eV": 1.29, "screening_part_eV": -0.12, "binding_energy_from_the_fermi_level_by_site_eV": {"Nb1": 203.3, "Nb2": 203.5}, "binding_energy_shift_by_site_eV": {"Nb1": 1.0, "Nb2": 1.2}, "initial_state_part_by_site_eV": {"Nb1": 0.9, "Nb2": 1.38}, "screening_part_by_site_eV": {"Nb1": 0.1, "Nb2": -0.18}, "counted_from": "the Fermi level", "reference_counted_from": "the Fermi level"}, "structure": {"cell": {"a": 9.942, "c": 3.45}, "sites": [["Nb", "2a", 0, 0, 0], ["Nb", "8h", 0.3048, 0.3737, 0], ["Se", "8h", 0.0589, 0.2809, 0]], "relaxed_in": "r²SCAN", "starting_structure": "a calculated one from the Materials Project"}, "ground_state": {"method": "r²SCAN", "program": "our DFT code", "energy_above_hull_meV_per_atom": 12, "magnetic_order": "none"}, "run_times": {"this_property": ["VASP, r²SCAN ground state with its core levels, 2 runs: 19 s (1 atom, 23×23×23 k-mesh) and 2.0 min (9 atoms, 625 k-points) on 16 vCPUs (AMD EPYC).", "VASP, r²SCAN ΔSCF core-level binding energy from a ground state and a core-hole run, 3 runs (27 atoms, 4×4×4 k-mesh): 6.8 to 17 min each on 16 vCPUs (AMD EPYC), summing to 31 min.", "Together these used 9.0 vCPU-hours.", "Its runs, timed or not, include those on its reference."]}}